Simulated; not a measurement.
{"series": "on amorphous SiO₂ with 4.1 OH per nm²: first NiL₂ binds at O–H and loses L as HL; and in this step the grafted group loses L as HL to another O–H", "what_changes": "the ligand L", "about": "These values are gathered from the members' own records, and the series may have further members that aren't given here. A pair of members is compared in the methods that have both. The methods disagree on it if two put it in opposite orders, each by more than any stated margin, and it's otherwise too close to tell if one is within that margin. Signs are counted likewise. A percentage is null where the mean size is within the margin. Agreement between methods doesn't show that they're right.", "quantities": [{"quantity": "the barrier from the lowest earlier minimum on the surface to the saddle, in eV", "methods_and_checks": ["Plane-wave PAW DFT on slabs in the DFT code, with no zero-point terms. A learned potential proposed the structures, r²SCAN+rVV10 converged them, and any other method is a single point on those. This sort of step missed our check against measurements. Against 4 measured apparent activation energies, of silanes with silica's OH and of water with Al–CH₃, with zero-point terms added, r²SCAN+rVV10 was off by 0.27 eV on average (31% of their mean size), and too low in 2. On the same structures the error was 0.26 eV (30%) in HSE06-D3(BJ), 0.28 eV (33%) in rev-vdW-DF2, 0.48 eV (56%) in RPBE. Of 5 differences over 0.3 eV between those cases, r²SCAN+rVV10 had the right sign in 3, and was off by 0.45 eV (55%) on average. One reference was measured in supercritical CO₂, and one is our slope through two measured rates. No barrier of a metal precursor, or on a nitride, was checked. As a rough test of energies, one molecule's ligand exchanges in r²SCAN+rVV10 released this share of a whole cycle's measured heat, which includes the film's condensation: 72% for Al₂O₃. RPBE has no dispersion term, so can put a state that dispersion binds, as it does a large adsorbed molecule, far too high. The methods' agreement is therefore also counted without it."], "members": [{"member": "Cp", "note": "Its own record lists a doubt. Its first exchange was kept to paired silanols, and so may be at another site than that exchange's own record has. Its path starts with a bond already parted, so its barrier may be only a later part's. It lies at whichever site of one amorphous patch its own search chose, so a difference from another member can be that of their sites.", "r²SCAN+rVV10": 1.2, "HSE06-D3(BJ)": 1.24, "rev-vdW-DF2": 1.28, "RPBE": 1.36, "ωB97M-V": 1.38}, {"member": "acac", "note": "Its own record lists a doubt. Its first exchange was kept to paired silanols, and so may be at another site than that exchange's own record has. Its largest rise ends at a product far above its lowest. It lies at whichever site of one amorphous patch its own search chose, so a difference from another member can be that of their sites.", "r²SCAN+rVV10": 0.84, "HSE06-D3(BJ)": 0.92, "rev-vdW-DF2": 0.75, "RPBE": 0.71, "ωB97M-V": 0.99}, {"member": "iPr-amd", "note": "Its own record lists a doubt. Its step draws two distant sites together, and its energies may be far lower at a closer pair. Its first exchange was kept to paired silanols, and so may be at another site than that exchange's own record has. Its largest rise ends at a product far above its lowest. It lies at whichever site of one amorphous patch its own search chose, so a difference from another member can be that of their sites.", "r²SCAN+rVV10": 0.2, "HSE06-D3(BJ)": 0.2, "rev-vdW-DF2": 0.51, "RPBE": 0.59, "ωB97M-V": 0.19}], "agreement": {"margin": 0.03, "all methods but RPBE": {"on_each_member's_sign": {"agree": 3, "disagree": 0}, "on_each_pair's_order": {"agree": 3, "disagree": 0}}, "all methods": {"on_each_member's_sign": {"agree": 3, "disagree": 0}, "on_each_pair's_order": {"agree": 3, "disagree": 0}}, "HSE06-D3(BJ) against r²SCAN+rVV10": {"on_each_member's_sign": {"agree": 3, "disagree": 0}, "on_each_pair's_order": {"agree": 3, "disagree": 0}, "mean_difference": 0.04, "mean_absolute_difference_as_percent_of_the_mean_size": 5.4, "mean_absolute_difference_in_changes_between_members_as_percent_of_their_mean_size": 8.0}, "rev-vdW-DF2 against r²SCAN+rVV10": {"on_each_member's_sign": {"agree": 3, "disagree": 0}, "on_each_pair's_order": {"agree": 3, "disagree": 0}, "mean_difference": 0.1, "mean_absolute_difference_as_percent_of_the_mean_size": 21.4, "mean_absolute_difference_in_changes_between_members_as_percent_of_their_mean_size": 40.0}, "ωB97M-V against r²SCAN+rVV10": {"on_each_member's_sign": {"agree": 3, "disagree": 0}, "on_each_pair's_order": {"agree": 3, "disagree": 0}, "mean_difference": 0.107, "mean_absolute_difference_as_percent_of_the_mean_size": 15.2, "mean_absolute_difference_in_changes_between_members_as_percent_of_their_mean_size": 19.0}, "RPBE against r²SCAN+rVV10": {"on_each_member's_sign": {"agree": 3, "disagree": 0}, "on_each_pair's_order": {"agree": 3, "disagree": 0}, "mean_difference": 0.14, "mean_absolute_difference_as_percent_of_the_mean_size": 30.4, "mean_absolute_difference_in_changes_between_members_as_percent_of_their_mean_size": 52.0}}}, {"quantity": "the largest rise on the whole way from the reactants to the products, any desorption included, in eV", "methods_and_checks": ["Plane-wave PAW DFT on slabs in the DFT code, with no zero-point terms. A learned potential proposed the structures, r²SCAN+rVV10 converged them, and any other method is a single point on those. This sort of step missed our check against measurements. Against 4 measured apparent activation energies, of silanes with silica's OH and of water with Al–CH₃, with zero-point terms added, r²SCAN+rVV10 was off by 0.27 eV on average (31% of their mean size), and too low in 2. On the same structures the error was 0.26 eV (30%) in HSE06-D3(BJ), 0.28 eV (33%) in rev-vdW-DF2, 0.48 eV (56%) in RPBE. Of 5 differences over 0.3 eV between those cases, r²SCAN+rVV10 had the right sign in 3, and was off by 0.45 eV (55%) on average. One reference was measured in supercritical CO₂, and one is our slope through two measured rates. No barrier of a metal precursor, or on a nitride, was checked. As a rough test of energies, one molecule's ligand exchanges in r²SCAN+rVV10 released this share of a whole cycle's measured heat, which includes the film's condensation: 72% for Al₂O₃. RPBE has no dispersion term, so can put a state that dispersion binds, as it does a large adsorbed molecule, far too high. The methods' agreement is therefore also counted without it."], "members": [{"member": "Cp", "note": "Its own record lists a doubt. Its first exchange was kept to paired silanols, and so may be at another site than that exchange's own record has. Its path starts with a bond already parted, so its barrier may be only a later part's. It lies at whichever site of one amorphous patch its own search chose, so a difference from another member can be that of their sites.", "r²SCAN+rVV10": 1.99, "HSE06-D3(BJ)": 1.93, "rev-vdW-DF2": 1.78, "RPBE": 1.36, "ωB97M-V": 1.94}, {"member": "acac", "note": "Its own record lists a doubt. Its first exchange was kept to paired silanols, and so may be at another site than that exchange's own record has. Its largest rise ends at a product far above its lowest. It lies at whichever site of one amorphous patch its own search chose, so a difference from another member can be that of their sites. The program warned of one of its states in RPBE.", "r²SCAN+rVV10": 2.94, "HSE06-D3(BJ)": 2.8, "rev-vdW-DF2": 3.0, "RPBE": 2.08, "ωB97M-V": 2.77}, {"member": "iPr-amd", "note": "Its own record lists a doubt. Its step draws two distant sites together, and its energies may be far lower at a closer pair. Its first exchange was kept to paired silanols, and so may be at another site than that exchange's own record has. Its largest rise ends at a product far above its lowest. It lies at whichever site of one amorphous patch its own search chose, so a difference from another member can be that of their sites.", "r²SCAN+rVV10": 2.58, "HSE06-D3(BJ)": 2.72, "rev-vdW-DF2": 2.25, "RPBE": 0.95, "ωB97M-V": 2.67}], "agreement": {"margin": 0.03, "all methods but RPBE": {"on_each_member's_sign": {"agree": 3, "disagree": 0}, "on_each_pair's_order": {"agree": 3, "disagree": 0}}, "all methods": {"on_each_member's_sign": {"agree": 3, "disagree": 0}, "on_each_pair's_order": {"agree": 2, "disagree": 1}}, "HSE06-D3(BJ) against r²SCAN+rVV10": {"on_each_member's_sign": {"agree": 3, "disagree": 0}, "on_each_pair's_order": {"agree": 3, "disagree": 0}, "mean_difference": -0.02, "mean_absolute_difference_as_percent_of_the_mean_size": 4.5, "mean_absolute_difference_in_changes_between_members_as_percent_of_their_mean_size": 29.5}, "rev-vdW-DF2 against r²SCAN+rVV10": {"on_each_member's_sign": {"agree": 3, "disagree": 0}, "on_each_pair's_order": {"agree": 3, "disagree": 0}, "mean_difference": -0.16, "mean_absolute_difference_as_percent_of_the_mean_size": 8.0, "mean_absolute_difference_in_changes_between_members_as_percent_of_their_mean_size": 41.1}, "ωB97M-V against r²SCAN+rVV10": {"on_each_member's_sign": {"agree": 3, "disagree": 0}, "on_each_pair's_order": {"agree": 3, "disagree": 0}, "mean_difference": -0.0433, "mean_absolute_difference_as_percent_of_the_mean_size": 4.1, "mean_absolute_difference_in_changes_between_members_as_percent_of_their_mean_size": 27.4}, "RPBE against r²SCAN+rVV10": {"on_each_member's_sign": {"agree": 3, "disagree": 0}, "on_each_pair's_order": {"agree": 2, "disagree": 1}, "mean_difference": -1.04, "mean_absolute_difference_as_percent_of_the_mean_size": 41.5, "mean_absolute_difference_in_changes_between_members_as_percent_of_their_mean_size": 105.3}}}, {"quantity": "the reaction energy, in eV", "methods_and_checks": ["Plane-wave PAW DFT on slabs in the DFT code, with no zero-point terms. A learned potential proposed the structures, r²SCAN+rVV10 converged them, and any other method is a single point on those. This sort of step missed our check against measurements. Against 4 measured apparent activation energies, of silanes with silica's OH and of water with Al–CH₃, with zero-point terms added, r²SCAN+rVV10 was off by 0.27 eV on average (31% of their mean size), and too low in 2. On the same structures the error was 0.26 eV (30%) in HSE06-D3(BJ), 0.28 eV (33%) in rev-vdW-DF2, 0.48 eV (56%) in RPBE. Of 5 differences over 0.3 eV between those cases, r²SCAN+rVV10 had the right sign in 3, and was off by 0.45 eV (55%) on average. One reference was measured in supercritical CO₂, and one is our slope through two measured rates. No barrier of a metal precursor, or on a nitride, was checked. As a rough test of energies, one molecule's ligand exchanges in r²SCAN+rVV10 released this share of a whole cycle's measured heat, which includes the film's condensation: 72% for Al₂O₃. RPBE has no dispersion term, so can put a state that dispersion binds, as it does a large adsorbed molecule, far too high. The methods' agreement is therefore also counted without it."], "members": [{"member": "Cp", "note": "Its own record lists a doubt. In RPBE another of its products lies lower. Its first exchange was kept to paired silanols, and so may be at another site than that exchange's own record has. Its path starts with a bond already parted, so its barrier may be only a later part's. It lies at whichever site of one amorphous patch its own search chose, so a difference from another member can be that of their sites.", "r²SCAN+rVV10": 1.64, "HSE06-D3(BJ)": 1.57, "rev-vdW-DF2": 1.75, "RPBE": 1.07, "ωB97M-V": 1.51}, {"member": "acac", "note": "Its own record lists a doubt. Its first exchange was kept to paired silanols, and so may be at another site than that exchange's own record has. Its largest rise ends at a product far above its lowest. It lies at whichever site of one amorphous patch its own search chose, so a difference from another member can be that of their sites.", "r²SCAN+rVV10": 1.7, "HSE06-D3(BJ)": 1.52, "rev-vdW-DF2": 2.09, "RPBE": 1.29, "ωB97M-V": 1.47}, {"member": "iPr-amd", "note": "Its own record lists a doubt. Its step draws two distant sites together, and its energies may be far lower at a closer pair. Its first exchange was kept to paired silanols, and so may be at another site than that exchange's own record has. Its largest rise ends at a product far above its lowest. It lies at whichever site of one amorphous patch its own search chose, so a difference from another member can be that of their sites.", "r²SCAN+rVV10": 1.53, "HSE06-D3(BJ)": 1.56, "rev-vdW-DF2": 1.73, "RPBE": 0.61, "ωB97M-V": 1.43}], "agreement": {"margin": 0.03, "all methods but RPBE": {"on_each_member's_sign": {"agree": 3, "disagree": 0}, "on_each_pair's_order": {"agree": 0, "disagree": 2, "too_close_to_tell": 1}}, "all methods": {"on_each_member's_sign": {"agree": 3, "disagree": 0}, "on_each_pair's_order": {"agree": 0, "disagree": 2, "too_close_to_tell": 1}}, "HSE06-D3(BJ) against r²SCAN+rVV10": {"on_each_member's_sign": {"agree": 3, "disagree": 0}, "on_each_pair's_order": {"agree": 0, "disagree": 2, "too_close_to_tell": 1}, "mean_difference": -0.0733, "mean_absolute_difference_as_percent_of_the_mean_size": 5.7, "mean_absolute_difference_in_changes_between_members_as_percent_of_their_mean_size": 123.5}, "rev-vdW-DF2 against r²SCAN+rVV10": {"on_each_member's_sign": {"agree": 3, "disagree": 0}, "on_each_pair's_order": {"agree": 2, "disagree": 0, "too_close_to_tell": 1}, "mean_difference": 0.233, "mean_absolute_difference_as_percent_of_the_mean_size": 14.4, "mean_absolute_difference_in_changes_between_members_as_percent_of_their_mean_size": 164.7}, "ωB97M-V against r²SCAN+rVV10": {"on_each_member's_sign": {"agree": 3, "disagree": 0}, "on_each_pair's_order": {"agree": 2, "disagree": 1}, "mean_difference": -0.153, "mean_absolute_difference_as_percent_of_the_mean_size": 9.4, "mean_absolute_difference_in_changes_between_members_as_percent_of_their_mean_size": 76.5}, "RPBE against r²SCAN+rVV10": {"on_each_member's_sign": {"agree": 3, "disagree": 0}, "on_each_pair's_order": {"agree": 3, "disagree": 0}, "mean_difference": -0.633, "mean_absolute_difference_as_percent_of_the_mean_size": 39.0, "mean_absolute_difference_in_changes_between_members_as_percent_of_their_mean_size": 300.0}}}]}